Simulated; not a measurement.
{"formula": "Nb3Fe3N", "space_group": "Fd-3m", "property": "magnetic ground state among collinear orders", "method": {"name": "r²SCAN", "program": "dft", "known_error": "On metals of V to Ni other than oxides and halides in our tests, it told rightly whether a magnet has a net moment or is an antiferromagnet in 82 of 96, made strong magnets' net moments 14% too large on average, and gave moments to 13 of 22 that have no magnetic order. Its competing phases and elements may have used one too. Put on one zero, their energies agreed within 0.13 meV per atom in nine of ten, but about one magnetic run in fifty ended in another state."}, "notes": ["The moments are spins alone, and a site's is that within a sphere whose radius is about 0.4 of its atom's shortest bond.", "A label such as Fe1 counts that element's sites, in the structure's order.", "The polarisation is averaged over about 0.1 eV.", "Moments that are too large can reverse the polarisation's sign, as they do in iron.", "In our tests r²SCAN made most magnetic metals' net moments too large, a few by over half. A weak moment can be several times too large, and even a large one may not be real."], "caution": "Some of these results are doubtful; see the notes after them.", "structure": {"origin_choice": 2, "cell": {"a": 11.442}, "sites": [["Nb", "48f", 0.4348, 0.125, 0.125], ["Fe", "16c", 0, 0, 0], ["Fe", "32e", 0.2048, 0.2048, 0.2048], ["N", "16d", 0.5, 0.5, 0.5]], "relaxed_in": "r²SCAN", "starting_structure": "a calculated one from the Materials Project"}, "values": {"magnetic_order": "ferromagnetic", "kind_of_order_is_decided_in_this_method": true, "net_moment_μB_per_formula_unit": 7.0, "magnetisation_T": 0.87, "site_moments_μB": {"Nb": -0.1, "Fe1": 2.64, "Fe2": 2.74}, "spin_polarisation_at_fermi_level_percent": 89, "list_of_orders": [{"order": "parallel spins", "energy_meV_per_magnetic_atom": 0}, {"order": "spins opposed in 1/4 of the Fe1–Fe2 pairs at 2.45 Å, half of the Fe1–Fe1 pairs at 4.05 Å and none of the Fe2–Fe2 pairs at 4.18 Å", "energy_meV_per_magnetic_atom": 93}, {"order": "spins opposed in half of the Fe1–Fe2 pairs at 2.45 Å, none of the Fe1–Fe1 pairs at 4.05 Å and all of the Fe2–Fe2 pairs at 4.18 Å", "energy_meV_per_magnetic_atom": 169}, {"order": "spins opposed in all of the Fe1–Fe2 pairs at 2.45 Å, none of the Fe1–Fe1 pairs at 4.05 Å and none of the Fe2–Fe2 pairs at 4.18 Å", "energy_meV_per_magnetic_atom": 272}]}, "ground_state": {"method": "r²SCAN", "program": "dft", "energy_above_hull_meV_per_atom": 0}, "notes_on_the_results": {"notes": ["By their coarse meshes of k-points, the list's energies can be several meV off.", "This is the lowest state found from 11 collinear starts. The list's distances and energies, per Fe, are from rougher runs with fewer k-points, on the structure relaxed from parallel spins. With the two compared states relaxed and with the full k-points, the best other state lies 87 meV per Fe higher. The list leaves out further states, from +177 up."]}}